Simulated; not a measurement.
{"property": "capture of carriers at a defect's level", "host": "4H-SiC", "formula": "SiC", "space_group": "P6_3mc", "defect": "an interstitial W", "symbol": "W_i", "level": "(+1/0)", "series": ["Capture at the levels of W_i in 4H-SiC", "Capture at the (+1/0) level of W_i in 4H-SiC, alone and with a neighbouring defect", "Capture at the (+1/0) level of interstitials in 4H-SiC", "Capture at the (+1/0) level of interstitial W, in several hosts"], "method": "Every value is calculated by DFT, and not measured, in our plane-wave PAW DFT code. Each is under its method's name: the screened hybrid HSE06; DD-r²SCAN, which is r²SCAN with a share of 1/ε∞ = 0.151 of unscreened exact exchange; the middle-range hybrid HISS; or plain r²SCAN, whose gap is too narrow. The cell has 160 sites, on r²SCAN's lattice, with a shifted 2×2×2 k-mesh and smooth cutoffs centred on 390 eV (HSE06, DD-r²SCAN, HISS and r²SCAN). Each charge's start came from a search of many sites, shapes and spins in r²SCAN and HSE06. HSE06 relaxed those starts. To find two states that a downhill path joins, one charge's structure is then given the other charge and relaxed. Each method relaxed both states at those spins, and followed each along the line through the minima, with closed shells kept unpolarised. Lower electronic states were searched for at both minima's structures, and not at the other points. The points take a looser SCF tolerance than the default, which moved a test's energy by under 0.2 meV. Where the carrier leaves its orbital on the defect, the difference of the two curves is extended as a straight line. Levels have Kumagai and Oba's correction (Phys. Rev. B 89, 195205), and count from that method's own band edges. The ions beyond the cell are added, as a second vibration that a point charge displaces, to the relaxation energies, Huang–Rhys factors, light, barriers and cross-sections. Cross-sections follow Alkauskas, Yan and Van de Walle (Phys. Rev. B 90, 075202), on each method's anharmonic curves. All take HSE06's electron–phonon coupling with the bands within 26 meV of the edge, uncorrected for the cell's charge, and a point charge's Sommerfeld factor at HSE06's harmonic mean mass. That analysis is by our own code. There is no spin–orbit coupling, dispersion term, vibrational entropy or narrowing of the gap by vibrations.", "lab_check": {"result": "This kind missed most of the marks that were set before it was compared with measurements. Only its levels passed. The figures are HSE06's, mostly for Si, Ge and GaN, and no gate oxide or silicon nitride was checked.", "levels": "Passed in HSE06 and DD-r²SCAN, and missed in the other two. 55 of 57 were found, and missed by 0.13 eV on average (10% of the gap), and by up to 0.67. DD-r²SCAN's missed by 0.13, HISS's by 0.18 and r²SCAN's by 0.28. Differences within a host missed by 0.14 eV, which is 90% of their mean size, though those over 0.2 eV had the right sign in 93% of pairs. The only three in oxides (Ga₂O₃ and ZnO) were all about 0.4 eV too shallow (34 to 71% of their depth). HSE06's gaps of GaN and AlN are 8% too narrow, and the other hybrids' 5 to 16% too wide. Oxides' gaps may be further off.", "relaxation_energies": "Missed. 20 were too large by 0.17 eV on average (53% of the measured mean), as an offset and not a factor, and the other hybrids' were larger still. In GaN about 0.07 eV of that comes from how the measured ones are defined. Changes within a host were good to 28%, and those over 0.1 eV had the right sign in 96% of pairs. Ten phonon energies were 37% too low, largely as they leave out the ions beyond the cell.", "light": "Missed. All 16 energies were too low, by 0.45 eV on average (17%; DD-r²SCAN's missed by 12% and HISS's by 11%) and by up to 1.3 in ZnO, though changes over 0.2 eV within a host all had the right sign. Ten widths in GaN were within 11% on average, but their order was unreliable.", "cross_sections": "Missed badly. 30 of 44 got a value. The 16 that release under three times their relaxation energy were off by a median factor of 10, and by up to 10⁵. The other 14 were off by a median factor of about 6,000, and by up to 10¹⁰ or more, nearly all too low, as were all 7 at attractive centres.", "barriers": "Missed. The cross-sections' own had a value for only 11, which missed by 0.02 eV on average, or as much as their size. Of the 16 classical barriers on the curves, 8 were under 0.1 eV, and the rest were 0.12 to 2.3 eV. So a high barrier or a small cross-section here doesn't show that the real capture is slow."}, "known_error": "A random sample, of 69 levels of 25 defects, was repeated in HSE06 in a cell about twice as large, at one k-point. In gaps over 2 eV the levels moved by 0.3% of the gap on average, the relaxation energies by 1.5% of their mean and the barriers by 5% of theirs. In narrower gaps those were 1.3%, 7% and 27%, the last mostly in a few cases. Cross-sections typically moved under twofold, but at worst by over 10⁵ (in Ge). By the later, fuller set of those repeats, about one in nine distances between the minima, and one in seven Huang–Rhys factors, moved by 10% or more. Searching 26 crossings in all coordinates changed their barriers by about 20% of their mean, and lowered 5 by over 0.1 eV. In a small cell, VASP's HSE06 repeated 172 sums of the two relaxation energies to 0.3% of their mean in the wider gaps, and to 0.5% in the narrower. In one more it ended in another electronic state, and was 55% higher. A barrier that rests on an extended curve is rough. Searching 47 defects again, with three times the random moves, found a state that was over 0.1 eV lower at 5 of their 154 stable charges (3%), all in oxides.", "definitions": "Q is the mass-weighted distance along the straight line from the higher charge's minimum (x = 0) to the lower's (x = 1). A charge's relaxation energy is its energy at the other's structure above its own minimum. Its phonon energy is from the cell's curvature along Q about that minimum, and its Huang–Rhys factor counts the phonons in its relaxation. A barrier on the curves is the least classical energy at which the two states meet, with the carrier at its band's edge. Tunnelling or a crossing off the line can make a real activation energy far lower, and a repulsive centre's field adds to it. Marcus's is (released − λ)²/4λ, for the mean relaxation energy λ, where the two are within twofold. A capture is inverted if it releases more than the final charge's relaxation energy. Light's energies are vertical ones, between the level and that band's edge. They're given where they lie in the gap and both charges keep the carrier on the defect, and don't show that it glows. A width is at half height, for a Gaussian. It takes one vibration along the line for all those in the cell, and so is narrower than they would give wherever soft and stiff ones both take part. A cross-section is for direct capture by many phonons alone, into one final structure, and is the coefficient over √(3kT/m), with the density-of-states mass. It leaves out capture through excited or hydrogen-like states, other vibrations, Auger capture and light, so a real one can be far larger. The carrier is taken to be in its band, though many oxides trap holes by themselves. A host's atom between the sites, with an empty site beside it, has sometimes just swung aside by about 1 Å, with its bonds whole. A small v is a vacancy.", "band_gap_eV": {"HSE06": 3.14, "DD-r²SCAN": 3.5, "HISS": 3.68, "r²SCAN": 2.61}, "level_above_valence_band_eV": {"HSE06": 1.96, "DD-r²SCAN": 2.15, "HISS": 2.41, "r²SCAN": 1.57}, "distance_between_the_minima_u½Å": {"HSE06": 1.38, "DD-r²SCAN": 1.4, "HISS": 1.52, "r²SCAN": 1.32}, "longest_move_of_an_atom_Å": {"HSE06": 0.1, "DD-r²SCAN": 0.1, "HISS": 0.1, "r²SCAN": 0.1}, "part_of_each_relaxation_energy_from_ions_beyond_the_cell_eV": 0.09, "states": [{"charge": 1, "net_spin_μB": 1, "structure_in_HSE06": "One W lies between the sites, with 6 C at 2.19 to 2.31 Å and 6 Si at 2.21 to 2.55 Å. Only an atom's twelve nearest neighbours are counted, and others may be as near as the last.", "relaxation_energy_eV": {"HSE06": 0.43, "DD-r²SCAN": 0.45, "HISS": 0.48, "r²SCAN": 0.41}, "phonon_energy_meV": {"HSE06": 37, "DD-r²SCAN": 37, "HISS": 36, "r²SCAN": 37}, "Huang_Rhys_factor": {"HSE06": 10.0, "DD-r²SCAN": 11.0, "HISS": 12.0, "r²SCAN": 9.5}}, {"charge": 0, "net_spin_μB": 0, "structure_in_HSE06": "One W lies between the sites, with 6 C at 2.20 to 2.32 Å and 6 Si at 2.23 to 2.46 Å. Only an atom's twelve nearest neighbours are counted, and others may be as near as the last.", "relaxation_energy_eV": {"HSE06": 0.41, "DD-r²SCAN": 0.43, "HISS": 0.44, "r²SCAN": 0.39}, "phonon_energy_meV": {"HSE06": 41, "DD-r²SCAN": 42, "HISS": 40, "r²SCAN": 42}, "Huang_Rhys_factor": {"HSE06": 8.4, "DD-r²SCAN": 8.7, "HISS": 9.5, "r²SCAN": 7.8}}], "electron_capture": {"reaction": "W_i(+1) + e⁻ → W_i(0)", "centre": "attractive", "energy_released_eV": {"HSE06": 1.18, "DD-r²SCAN": 1.36, "HISS": 1.27, "r²SCAN": 1.04}, "Marcus's_barrier_eV": {"HSE06": 0.34, "DD-r²SCAN": 0.48, "HISS": 0.35, "r²SCAN": 0.25}, "emitted_light_eV": {"HSE06": 0.77, "DD-r²SCAN": 0.93, "HISS": 0.83, "r²SCAN": 0.65}, "its_width_at_0_K_eV": {"HSE06": 0.34, "DD-r²SCAN": 0.34, "HISS": 0.34, "r²SCAN": 0.33}, "absorbed_light_that_frees_the_carrier_eV": {"HSE06": 1.61, "DD-r²SCAN": 1.81, "HISS": 1.75, "r²SCAN": 1.45}, "doubts_on_the_cross_section": "An attractive centre often captures much faster through its hydrogen-like states.", "direct_multiphonon_cross_section_at_300_K_cm²": {"HSE06": 1.6e-18, "DD-r²SCAN": 1.2e-19, "HISS": 7e-19, "r²SCAN": 9.7e-18}, "its_range_among_the_hybrids_in_decades": 1.1, "in_HSE06": {"coupling_eV_per_u½Å": 0.0079, "coupling_taken_at": "W_i(0)", "Sommerfeld_factor_at_300_K": 9.5, "coefficient_at_300_K_cm³_per_s": 3.1e-11, "cross_section_cm²": {"150 K": 1.6e-18, "450 K": 2.2e-18}, "its_activation_energy_near_300_K_eV": 0.01}}, "hole_capture": {"reaction": "W_i(0) + h⁺ → W_i(+1)", "centre": "neutral", "energy_released_eV": {"HSE06": 1.96, "DD-r²SCAN": 2.15, "HISS": 2.41, "r²SCAN": 1.57}, "barrier_rests_on_an_extended_curve_in": "HSE06, DD-r²SCAN, HISS and r²SCAN", "Marcus's_barrier_eV": {"HSE06": 1.42, "DD-r²SCAN": 1.66, "HISS": 2.05, "r²SCAN": 0.85}, "emitted_light_eV": {"HSE06": 1.53, "DD-r²SCAN": 1.69, "HISS": 1.93, "r²SCAN": 1.16}, "its_width_at_0_K_eV": {"HSE06": 0.37, "DD-r²SCAN": 0.38, "HISS": 0.39, "r²SCAN": 0.37}, "absorbed_light_that_frees_the_carrier_eV": {"HSE06": 2.37, "DD-r²SCAN": 2.57, "HISS": 2.86, "r²SCAN": 1.96}, "doubts_on_the_cross_section": "In HSE06 the capture releases over three times its relaxation energy, where one vibration gives far too little, and other routes usually take over.", "direct_multiphonon_cross_section_at_300_K_cm²": {"HSE06": "under 1e-24", "DD-r²SCAN": "under 1e-24", "HISS": "under 1e-24", "r²SCAN": 1.1e-22}, "in_HSE06": {"coupling_eV_per_u½Å": 0.0019, "coupling_taken_at": "W_i(+1)", "Sommerfeld_factor_at_300_K": 1.0}}, "agreement_between_methods": {"the_level_lies": {"in the gap's upper half": "HSE06, DD-r²SCAN, HISS and r²SCAN"}, "the_lower_barrier_on_the_curves_is": {"the electron's": "HSE06, DD-r²SCAN, HISS and r²SCAN"}, "the_electron's_capture_is": {"inverted": "HSE06, DD-r²SCAN, HISS and r²SCAN"}, "the_hole's_capture_is": {"inverted": "HSE06, DD-r²SCAN, HISS and r²SCAN"}, "range_of_λ_among_the_hybrids_as_percent_of_its_mean": 10}, "atoms_in_HSE06": {"orbital_that_takes_the_carrier": "By Löwdin's projections at x = 0.5 and one k-point, which can make like atoms differ, it has 56% on W1 (mostly d), 5% on C1 (mostly p), 5% on C3 (mostly p) and 5% on C2 (mostly p), and 3% on the half of the atoms that is furthest from the defect.", "bonds_and_near_distances_that_change_most_Å_from_+1_to_0": ["Si2–C2 2.052 → 1.933", "Si1–C3 2.051 → 1.933", "Si3–C1 2.050 → 1.932", "Si5–W1 2.548 → 2.452", "Si4–W1 2.547 → 2.452", "Si6–W1 2.552 → 2.460"], "columns": "atom | place at x = 0, in Å from the defect's middle | move to x = 1, in Å | moments at x = 0 and 1, in μB | Bader charges likewise", "nearest_atoms": ["W1 | 0.00 0.00 0.00 | 0.00 0.00 0.06 | 0.50 0.00 | 0.19 0.01", "C1 | 1.62 0.94 1.15 | 0.07 0.04 -0.06 | 0.05 0.00 | -2.73 -2.79", "C2 | -1.62 0.93 1.15 | -0.07 0.04 -0.06 | 0.05 0.00 | -2.73 -2.80", "C3 | 0.00 -1.87 1.15 | 0.00 -0.08 -0.06 | 0.05 0.00 | -2.73 -2.80", "Si1 | -0.01 -2.02 -0.90 | 0.00 -0.02 0.06 | 0.03 0.00 | 2.72 2.74", "Si2 | -1.75 1.01 -0.90 | -0.02 0.01 0.06 | 0.03 0.00 | 2.72 2.74", "Si3 | 1.75 1.01 -0.90 | 0.02 0.01 0.06 | 0.03 0.00 | 2.72 2.74", "C4 | 0.00 1.81 -1.43 | 0.00 -0.01 0.03 | 0.01 0.00 | -2.65 -2.66", "C5 | 1.57 -0.91 -1.43 | -0.01 0.01 0.03 | 0.01 0.00 | -2.65 -2.66", "C6 | -1.57 -0.91 -1.43 | 0.01 0.01 0.03 | 0.01 0.00 | -2.66 -2.66", "Si4 | 1.60 -0.92 1.75 | -0.04 0.02 -0.04 | 0.02 0.00 | 2.82 2.74", "Si5 | 0.00 1.84 1.76 | 0.00 -0.04 -0.04 | 0.02 0.00 | 2.82 2.73", "Si6 | -1.60 -0.93 1.76 | 0.04 0.02 -0.04 | 0.02 0.00 | 2.82 2.75"]}, "curves_in_HSE06": {"columns": "x | Q in u½Å | the cell's energy in eV above its own minimum, of W_i(+1) | of W_i(0). Brackets mark a point that the curve leaves out, as one charge's electrons are changing their state there or before it, and a dash one that wasn't obtained.", "points": ["-2.96 | -4.08 | 2.619 | (3.481)", "-2.20 | -3.03 | 1.415 | 2.344", "-1.43 | -1.97 | 0.596 | 1.466", "-0.66 | -0.91 | 0.130 | 0.773", "0.00 | 0.00 | 0.000 | 0.318", "0.25 | 0.34 | 0.020 | 0.188", "0.50 | 0.69 | 0.081 | 0.088", "0.75 | 1.03 | 0.188 | 0.023", "1.00 | 1.38 | 0.344 | 0.000", "1.62 | 2.24 | 0.990 | 0.173", "2.14 | 2.94 | (1.701) | 0.638", "2.62 | 3.61 | – | 1.436", "3.10 | 4.27 | – | 2.638"]}, "host_crystal": {"primitive_cell_Å": ["3.0779 0.0000 0.0000", "-1.5390 2.6655 0.0000", "0.0000 0.0000 10.0772"], "supercell_matrix": [[0, 4, 0], [2, -1, -1], [-5, -2, 0]], "nearest_image_Å": 12.3, "means_over_directions_in_r²SCAN": {"optical_permittivity": 6.64, "static_permittivity": 10.0, "mean_longitudinal_optical_phonon_meV": 121}, "masses_of_one_band_and_valley_in_HSE06": {"electron": {"density_of_states": 0.35, "harmonic_mean": 0.34}, "hole": {"density_of_states": 1.6, "harmonic_mean": 0.68}}}, "run_times": ["HSE06 relaxation and search for lower electronic states in our DFT code, 3 runs (161 atoms): 21 to 37 s each on one H100.", "HSE06 in our DFT code: both charges' relaxations, the points of both curves, and the searches for lower electronic states (161 atoms): 165 s on one H100.", "HSE06 relaxation of the perfect supercell, and band edges in the primitive cell, in our DFT code (160 atoms): 12 s on one H200.", "HSE06 electron–phonon couplings with the band edges in our DFT code (161 atoms): 114 s on one H100.", "DD-r²SCAN in our DFT code: both charges' relaxations, the points of both curves, and the searches for lower electronic states (161 atoms): 190 s on one H100.", "DD-r²SCAN relaxation of the perfect supercell, and band edges in the primitive cell, in our DFT code (160 atoms): 15 s on one H100.", "HISS in our DFT code: both charges' relaxations, the points of both curves, and the searches for lower electronic states (161 atoms): 201 s on one H100.", "HISS relaxation of the perfect supercell, and band edges in the primitive cell, in our DFT code (160 atoms): 33 s on one H200.", "r²SCAN in our DFT code: both charges' relaxations, the points of both curves, and the searches for lower electronic states (161 atoms): 907 s on 32 vCPUs (AMD EPYC 9755).", "r²SCAN relaxation of the perfect supercell, and band edges in the primitive cell, in our DFT code (160 atoms): 17 s on 32 vCPUs (AMD EPYC)."]}